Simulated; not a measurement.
{"formula": "Na2TiSe3", "space_group": "P2_1/m", "property": "refractive index and optical absorption", "method": {"name": "r²SCAN by independent particles, moved to HSE06's gap, without excitons, local fields, phonons or spin–orbit coupling", "program": "dft", "known_error": "In our tests on 54 crystals with direct gaps over 1.2 eV, it missed the refractive index measured below the gap by 3% on average, while Abbe numbers were about a quarter too high, and absorption near the edge was often only half the measured."}, "notes": ["The onsets share the error of HSE06's gap. In our tests on 150 semiconductors to which it gave 1 to 4 eV, HSE06 missed the measured gap by 0.3 eV on average, and was up to about 1 eV too narrow in ionic ones.", "Coordinates of k are in the reciprocal axes of the conventional cell."], "caution": "Some of these results are doubtful; see the notes after them.", "values": {"refractive_index_at_long_wavelengths": 2.85, "electronic_permittivity": 8.12, "refractive_index_at_589_nm": 3.38, "refractive_index_at_589_nm_by_polarisation": {"at 28° from c": 3.1, "along b": 3.73, "at 32° from a": 3.49}, "birefringence_at_long_wavelengths": 0.568, "birefringence_at_589_nm": 0.63, "abbe_number": null, "onset_of_direct_absorption_at_1_per_μm_eV": 1.5, "onset_above_band_gap_eV": 0.14, "onset_of_direct_absorption_at_10_per_μm_eV": 1.63, "direct_absorption_at_589_nm_per_μm": 20, "efficiency_of_an_ideal_solar_cell_0.5_μm_thick_by_direct_absorption_percent": 28.0}, "structure": {"cell": {"a": 7.224, "b": 3.772, "c": 9.912, "beta": 93.3}, "sites": [["Na", "2e", 0.0809, 0.25, 0.1517], ["Na", "2e", 0.7478, 0.25, 0.5127], ["Ti", "2e", 0.3919, 0.25, 0.8211], ["Se", "2e", 0.1107, 0.25, 0.6834], ["Se", "2e", 0.4386, 0.25, 0.3008], ["Se", "2e", 0.7027, 0.25, 0.0123]], "relaxed_in": "r²SCAN", "starting_structure": "a calculated one from the Open Quantum Materials Database"}, "ground_state": {"method": "r²SCAN", "program": "dft", "energy_above_hull_meV_per_atom": 0, "magnetic_order": "none"}, "notes_on_the_results": {"notes": ["Every transition is moved up by 0.57 eV, which makes the least direct gap 1.48 eV, as in HSE06. The band gap in HSE06 is 1.36 eV, and without phonons nothing is absorbed between the two.", "The transition across r²SCAN's least direct gap, at a point near k = (0, 0.1, 0), is weak: its Kane energy 2|p|²/m is 0.28 eV, as a mean over polarisations. The first transition at that point whose mean Kane energy is 1 eV or more lies 2.41 eV higher.", "Some polarisation reaches 1 per μm at 1.48 eV, and at 1.70 eV all of them do, a spread of 0.21 eV. The first polarisation lies along b and the last at 5° from a, 90° apart.", "Up to 8 eV, the mean ε₂, smoothed by 0.1 eV, has peaks of 4.8 at 1.7 eV, 7.9 at 2.8 eV and 8.6 at 4.0 eV.", "Light of 589 nm lies above the direct gap, so the index there is the real part of a complex one, which we haven't tested and which can change fast with the wavelength. The mean index rises by 0.2449 from 656 to 486 nm, for an Abbe number of 9.6, which doesn't count, since the crystal absorbs at or near those wavelengths.", "Sunlight (AM1.5G) offers 34.5 mA/cm² above the band gap of 1.36 eV, of which a film 500 nm thick on a mirror, with no reflection at its front, absorbs 28.9 by direct transitions. With only the radiative loss of a perfect absorber with that gap, a film's efficiency would be 28.0%.", "The remaining notes are on the crystal's structure and ground state.", "At its size, the gap in r²SCAN is typically 20 to 40% too narrow, by our tests, and can be under half the real one."]}, "run_times": {"this_property": ["HSE06 single point with band energies (12 atoms, 72 k-points, bands at 5 k-points): 67 s on 16 vCPUs (Intel Xeon).", "r²SCAN single point with independent-particle optics (12 atoms, 120 k-points, 60-point k-mesh for the optics, 139 bands, k·p interpolation between the k-points): 69 s on 4 vCPUs (Intel Xeon).", "r²SCAN single point with independent-particle optics (12 atoms, 120 k-points, 1 k-point for the optics, 28 empty bands): 37 s on 4 vCPUs (Intel Xeon).", "Together these used 25 vCPU-minutes."]}}